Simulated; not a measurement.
{"formula": "Mg14HfSb", "space_group": "Amm2", "property": "relaxed structure and formation energy", "method": {"name": "r²SCAN", "program": "dft", "known_error": "On alloys and other crystals with few anions or none in our tests, it missed measured formation enthalpies by 0.05 eV per atom and volumes by 1.5% on average. Its competing phases and elements may have used any of our builds. Put on one zero, their energies agreed within 0.13 meV per atom in nine of ten, but about one magnetic run in fifty ended in another state."}, "notes": ["A learned potential took the relaxation's first steps, and DFT finished it. No distortion of lower symmetry was looked for, except any that an order of spins or orbitals brings, so the crystal may be unstable against one.", "The values with spin–orbit coupling rest on a further run, with no atom moved. All the others leave it out.", "The hull is built from a list of measured and predicted phases of these elements, in the same method. Most of those were relaxed by a learned potential and then loosely by DFT, which in a few left the potential's cell as it was.", "In our tests the cohesive energies of 22 transition metals missed by 0.4 eV per atom on average, and a compound carries its elements' errors in proportion.", "The states at the Fermi level are averaged over about 0.1 eV.", "A label such as Mg1 counts that element's sites, in the structure's order.", "The formation energy is relative to hcp Mg, hcp Hf and rhombohedral Sb.", "The relaxed crystal is itself among the listed phases, one from the Materials Project."], "caution": "Some of these results are doubtful; see the notes after them.", "values": {"formation_energy_eV_per_atom": -0.005, "energy_above_hull_meV_per_atom": 92, "cohesive_energy_eV_per_atom": 2.06, "band_gap_eV": 0.0, "states_at_fermi_level_per_eV_per_atom": 0.46, "unenhanced_sommerfeld_coefficient_mJ_per_K2_per_mol_of_atoms": 1.1, "density_g_per_cm3": 2.99, "volume_Å3_per_atom": 22.26, "magnetic_order": "none", "formation_energy_with_spin_orbit_eV_per_atom": -0.005, "band_gap_with_spin_orbit_eV": 0.0, "states_at_fermi_level_with_spin_orbit_per_eV_per_atom": 0.47, "dimensions_of_bonding": 3, "is_polar": true, "nearest_neighbours_Å": {"Mg–Mg": 3.03, "Hf–Sb": 3.09}, "neighbours": {"Mg1, Mg2 and Mg5": "12 Mg at 3.09 to 3.18 Å [anticuboctahedron]", "Mg3": "11 Mg at 3.09 to 3.19 Å and 1 Sb at 3.18 Å [anticuboctahedron]", "Mg4": "11 Mg at 3.09 to 3.21 Å and 1 Hf at 3.14 Å [anticuboctahedron]", "Mg6": "8 Mg at 3.06 to 3.19 Å, 2 Hf at 3.16 and 3.19 Å and 2 Sb at 3.17 and 3.18 Å [anticuboctahedron]", "Mg7": "10 Mg at 3.03 to 3.21 Å, 1 Hf at 3.17 Å and 1 Sb at 3.20 Å [anticuboctahedron]", "Hf": "2 Sb at 3.09 Å and 10 Mg at 3.14 to 3.19 Å", "Sb": "2 Hf at 3.09 Å and 10 Mg (2 at 3.17, 4 at 3.18 and 4 at 3.20 Å) [anticuboctahedron]"}, "lowest_mixture_of_other_formulas": [{"formula": "Mg", "share_of_atoms": 0.812}, {"formula": "MgHfSb", "space_group": "P4/nmm", "share_of_atoms": 0.188, "formation_energy_eV_per_atom": -0.519, "structure_is_from": "OQMD"}], "energy_above_that_mixture_meV_per_atom": 92}, "structure": {"cell": {"a": 10.394, "b": 6.184, "c": 11.082}, "sites": [["Mg", "2a", 0, 0, 0.0001], ["Mg", "2a", 0, 0, 0.5], ["Mg", "4c", 0.2491, 0, 0.1633], ["Mg", "4c", 0.2501, 0, 0.6604], ["Mg", "4d", 0, 0.2503, 0.75], ["Mg", "4e", 0.5, 0.2478, 0.7496], ["Mg", "8f", 0.2488, 0.2453, 0.4126], ["Hf", "2b", 0.5, 0, 0.5005], ["Sb", "2b", 0.5, 0, -0.0004]], "relaxed_in": "r²SCAN", "before_relaxation": {"source": "a calculated one from the Alexandria database", "space_group": "Amm2", "cell": {"a": 10.457, "b": 6.219, "c": 11.138}, "sites": [["Mg", "2a", 0, 0, 0], ["Mg", "2a", 0, 0, 0.5002], ["Mg", "4c", 0.2485, 0, 0.1649], ["Mg", "4c", 0.2512, 0, 0.6607], ["Mg", "4d", 0, 0.2496, 0.7503], ["Mg", "4e", 0.5, 0.2481, 0.7493], ["Mg", "8f", 0.2497, 0.2454, 0.4132], ["Hf", "2b", 0.5, 0, 0.4993], ["Sb", "2b", 0.5, 0, 0.0013]]}}, "notes_on_the_results": {"notes": ["Learned potentials relaxed some other structures of this formula and put them higher, and DFT didn't calculate them, so one may still be lower. The nearest is in space group P-6m2, and is estimated to lie about 5 meV per atom higher.", "No lower state came from starting with parallel or opposed spins."]}, "run_times": {"relaxation_and_ground_state": ["The learned potential PET-MAD, first guess at the structure, which DFT may not use (16 atoms): 10 s on 4 vCPUs (Intel Xeon).", "r²SCAN single point, 4 runs (16 atoms): from 22 s (108 k-points, light settings) to 42 s (32 k-points, spin-polarised) on 4 vCPUs (Intel Xeon), summing to 1.9 min.", "r²SCAN single point, 8 runs: from 15 s (32 atoms, 48 k-points, spin-polarised, light settings) to 69 s (32 atoms, 72 k-points, spin-polarised, light settings) on 16 vCPUs, summing to 4.1 min.", "r²SCAN relaxation, 2 runs (16 atoms): 18 s (108 k-points, 5 steps) and 67 s (847 k-points, 4 steps) on 16 vCPUs (Intel Xeon).", "r²SCAN single point with band energies (16 atoms, 120 k-points, bands at 134 k-points): 36 s on 16 vCPUs (Intel Xeon).", "r²SCAN single point with density of states (16 atoms, 75 k-points, 600-point k-mesh for the density of states): 20 s on 16 vCPUs (Intel Xeon).", "r²SCAN+SOC single point with density of states (16 atoms, 75 k-points, 600-point k-mesh for the density of states): 84 s on 16 vCPUs (Intel Xeon).", "Together these used 2.2 vCPU-hours."]}}